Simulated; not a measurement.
{"formula": "CaHBr2", "space_group": "C2/m", "property": "refractive index and optical absorption", "method": {"name": "r²SCAN+rVV10 by independent particles, moved to HSE06's gap, without excitons, local fields, phonons or spin–orbit coupling", "program": "dft", "known_error": "In our tests on 54 crystals with direct gaps over 1.2 eV, it missed the refractive index measured below the gap by 3% on average, while Abbe numbers were about a quarter too high, and absorption near the edge was often only half the measured."}, "notes": ["Local fields would lower the index and the absorption most for light polarised perpendicular to its layers. In our tests on four layered semiconductors, that index less the one within the layers was 0.2 to 0.6 too high, so a large birefringence may be half the real one, and a small one many times too small or of the wrong sign.", "The onsets rest on HSE06's gap, which is too narrow in such halides, and leave out excitons, which lower a real edge and so take back part of that error. In our tests on five, that gap lay from 1.5 eV under the measured edge of absorption to 0.3 above it.", "The remaining notes are on the crystal's structure and ground state.", "The gap of a halide in r²SCAN+rVV10 is typically 25 to 35% too narrow, by our tests."], "caution": "Some of these results are doubtful; see the notes after them.", "values": {"refractive_index_at_long_wavelengths": 1.72, "electronic_permittivity": 2.97, "refractive_index_at_589_nm": 1.75, "refractive_index_at_589_nm_by_polarisation": {"nearly perpendicular to the bc plane": 1.72, "along b": 1.76, "at 6° from c": 1.77}, "birefringence_at_long_wavelengths": 0.05, "birefringence_at_589_nm": 0.053, "abbe_number": 37, "onset_of_direct_absorption_at_1_per_μm_eV": 6.51, "onset_above_band_gap_eV": 0.37, "onset_of_direct_absorption_at_10_per_μm_eV": 6.72, "direct_absorption_at_589_nm_per_μm": 0, "efficiency_of_an_ideal_solar_cell_0.5_μm_thick_by_direct_absorption_percent": 0.0}, "structure": {"cell": {"a": 15.033, "b": 4.272, "c": 7.438, "beta": 117.42}, "sites": [["Ca", "4i", 0.2364, 0, 0.2383], ["H", "4i", 0.0014, 0, 0.9512], ["Br", "4i", 0.1411, 0, 0.7974], ["Br", "4i", 0.3679, 0, 0.6726]], "relaxed_in": "r²SCAN+rVV10", "starting_structure": "a calculated one from the Open Quantum Materials Database"}, "ground_state": {"method": "r²SCAN+rVV10", "program": "dft", "energy_above_hull_meV_per_atom": 18, "magnetic_order": "none"}, "notes_on_the_results": {"notes": ["Every transition is moved up by 0.86 eV, which makes the least direct gap 6.26 eV, as in HSE06. The band gap in HSE06 is 6.13 eV, and without phonons nothing is absorbed between the two.", "The transition across r²SCAN+rVV10's least direct gap, at Γ, is forbidden or nearly so: its Kane energy 2|p|²/m is under 0.01 eV. The first transition at that point whose mean Kane energy is 1 eV or more lies 0.46 eV higher.", "The polarisations' onsets lie close together: their spread, from where one reaches 1 per μm to where all do, is 0.07 eV.", "Up to 13 eV, the mean ε₂, smoothed by 0.1 eV, has peaks of 4.9 at 7.2 eV and 5.8 at 8.8 eV.", "Spin–orbit coupling, which is left out, narrows the least direct gap by 0.12 eV, and may move the onsets by as much.", "The remaining notes are on the crystal's structure and ground state.", "The crystal's relaxation moved far from the starting structure.", "The crystal's relaxation began in space group P-1 with 8 atoms in the primitive cell, and ended within 0.03 Å of the higher symmetry of space group C2/m."]}, "run_times": {"this_property": ["HSE06 single point with band energies (8 atoms, 45 k-points, bands at 10 k-points): 17 s on 16 vCPUs (Intel Xeon).", "r²SCAN+rVV10 single point with independent-particle optics (8 atoms, 96 k-points, 48-point k-mesh for the optics, 74 bands, k·p interpolation between the k-points): 53 s on 4 vCPUs (Intel Xeon).", "r²SCAN+rVV10 single point with independent-particle optics (8 atoms, 96 k-points, 1 k-point for the optics, 32 empty bands): 25 s on 4 vCPUs (Intel Xeon).", "Together these used 9.7 vCPU-minutes."]}}